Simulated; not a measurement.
{"formula": "Zr2Ni2Bi", "space_group": "P4/mbm", "property": "optical response and colour of a metal", "method": {"name": "r²SCAN", "program": "dft", "known_error": "In our tests on 21 metals, its reflectance near 633 nm missed the measured one by 4 percentage points in the median, but by 19 to 28 in copper, TiN and AuAl₂, and in an earlier test by 38 in VN."}, "notes": ["The spectrum is that of independent particles, without local fields or spin–orbit coupling. The free electrons' damping isn't calculated, but taken as 0.1 eV. The transitions between bands are smeared by 0.1 eV, and their lifetimes, which would smooth peaks and dips, are left out.", "A reflectance is a flat surface's at normal incidence, and the colour is that of its mirror reflection in daylight. They and ε are means over polarisations. The film is free-standing and has that mean ε, and the sunlight is AM1.5G. The sphere is far smaller than the wavelength, and a value for a range is a mean over photon energy. The dip is the lowest clear local minimum from 390 to 750 nm, and its place is only rough.", "The lowest plasmon is taken as the first energy at which ε₁ rises through zero with an ε₂ under 2, or under 5 if that zero is sharp. The strongest peak of energy loss can lie far higher. Over 8 eV ε₁ often grazes zero, so the plasmon can be many eV wide, and another zero could have counted. Its energy hasn't been tested against measurement."], "structure": {"cell": {"a": 6.967, "c": 3.681}, "sites": [["Zr", "4g", 0.1642, 0.6642, 0], ["Ni", "4h", 0.3772, 0.8772, 0.5], ["Bi", "2b", 0, 0, 0.5]], "relaxed_in": "r²SCAN", "starting_structure": "a calculated one from the Alexandria database"}, "values": {"unscreened_plasma_energy_of_free_electrons_eV": 3.2, "least_unscreened_plasma_energy_over_polarisations_eV": 2.53, "polarisation_of_plasmon_and_onset": "along c", "lowest_plasmon_eV": 16.04, "interband_onset_eV": null, "reflectance_percent": {"450 nm": 56, "550 nm": 54, "633 nm": 54, "650 nm": 55}, "permittivity_at_633_nm": {"ε1": 4.1, "ε2": 25}, "dip_in_reflectance": {"wavelength_nm": 510, "reflectance_percent": 53}, "interband_ε2": {"0.5 eV": 40, "0.75 eV": 46, "1 eV": 52, "1.25 eV": 33, "1.5 eV": 26, "2 eV": 25, "3 eV": 17, "5 eV": 9.3}, "colour_CIELAB": {"L*": 78, "a*": 2, "b*": -2, "C*": 3}, "sunlight_absorbed_by_an_opaque_piece_percent": 41, "daylight_through_a_10_nm_film_percent": 18, "width_of_hyperbolic_range_eV": 0.0, "absorption_of_a_small_sphere_in_water_um2_per_um3": {"400 to 700 nm": 12, "700 to 1350 nm": 4.2}, "mean_interband_ε2_from_800_to_2500_nm": 40}, "ground_state": {"method": "r²SCAN", "program": "dft", "energy_above_hull_meV_per_atom": 53, "magnetic_order": "none"}, "notes_on_the_results": {"notes": ["The free electrons' plasma energy is 3.20 eV (2.5 across c and 4.2 along c). The plasmon is given for light polarised along c, where the crystal conducts best. That polarisation's ε₁ first rises through zero at 1.90 eV, but with an ε₂ of 14 that is too damped to count as a plasmon. The lowest zero that is sharp, or has little loss, is the plasmon at 16.04 eV.", "Up to 8 eV, the mean ε₂ of the transitions between bands has a local peak of 51 at 0.9 eV. For light polarised along c, the ε₂ of the transitions between bands is already over 1 at 0.3 eV, the lowest energy that is looked at, so no onset is given. A clear window, in which it stays under 1 just above the plasmon, is looked for only where the plasmon lies under 5 eV.", "At 633 nm, by axis, ε is 5.4 + 31i across c and 1.5 + 14i along c. Depending on the polarisation, it reflects 58% across c and 47% along c, a contrast of 11 points.", "The absorption of a small sphere of it in water has no strong, clear peak between 0.5 and 5 eV, but rises to 57 μm² per μm³ by 5 eV. The sphere's plasmon needs ε₁ near −3.5 and a small ε₂.", "From 0.36 eV to 1.89 eV, ε₁ is negative for one polarisation and positive for another, and that is the widest of several such stretches. But to count as hyperbolic it has to be larger in size than ε₂ in both, and no such range is 0.05 eV wide. Within that stretch it comes nearest at 0.42 eV, where ε is 13 + 36i across c and −27 + 73i along c."]}, "run_times": {"this_property": ["r²SCAN single point with independent-particle optics (10 atoms, 350 k-points, 175-point k-mesh for the optics, 171 bands, k·p interpolation between the k-points): 89 s on 4 vCPUs (AMD EPYC)."]}}